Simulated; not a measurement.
{"formula": "Sr(OH)F", "space_group": "Pmn2_1", "property": "relaxed structure and formation energy", "method": {"name": "r²SCAN", "program": "dft", "known_error": "On oxides and halides in our tests, it missed measured formation enthalpies by 0.07 eV per atom and volumes by 1% on average. Its competing phases and elements may have used any of our builds. Put on one zero, their energies agreed within 0.13 meV per atom in nine of ten, but about one magnetic run in fifty ended in another state."}, "notes": ["A learned potential took the relaxation's first steps, and DFT finished it. No distortion of lower symmetry was looked for, except any that an order of spins or orbitals brings, so the crystal may be unstable against one.", "The hull is built from a list of measured and predicted phases of these elements, in the same method. Most of those were relaxed by a learned potential and then loosely by DFT, which in a few left the potential's cell as it was.", "The formation energy leaves out zero-point energy, which matters with so much hydrogen.", "Our list of phases has no other structure of this formula, so none was compared.", "The gap in r²SCAN is typically 20 to 30% too narrow, by our tests."], "structure": {"cell": {"a": 3.832, "b": 5.914, "c": 5.142}, "sites": [["Sr", "2a", 0, 0.247, 0], ["O", "2a", 0, 0.8696, 0.2166], ["H", "2a", 0, 0.7764, 0.0614], ["F", "2a", 0, 0.6046, 0.7523]], "relaxed_in": "r²SCAN", "before_relaxation": {"source": "a calculated one, made by putting other elements into a structure from the Materials Project or the Crystallography Open Database and relaxing it with the learned potential PET-OMat", "space_group": "Pmn2_1", "cell": {"a": 3.836, "b": 6.045, "c": 5.184}, "sites": [["Sr", "2a", 0, 0.2449, 0], ["O", "2a", 0, 0.8723, 0.2178], ["H", "2a", 0, 0.7786, 0.0628], ["F", "2a", 0, 0.6061, 0.7604]]}}, "values": {"formation_energy_eV_per_atom": -2.782, "energy_above_hull_meV_per_atom": 41, "cohesive_energy_eV_per_atom": 4.74, "band_gap_eV": 5.27, "gap_is_direct": true, "least_direct_gap_eV": 5.27, "density_g_per_cm3": 3.52, "volume_Å3_per_atom": 14.57, "magnetic_order": "none", "dimensions_of_bonding": 3, "is_polar": true, "nearest_neighbours_Å": {"O–H": 0.97, "H–F": 1.89, "Sr–F": 2.47}, "neighbours": {"Sr": "3 F at 2.47 Å and 3 O (1 at 2.49 and 2 at 2.50 Å) [SrF₃O₃ octahedron, angles 79 to 101°]", "O": "1 H at 0.97 Å and 3 Sr (1 at 2.49 and 2 at 2.50 Å)", "H": "1 O at 0.97 Å, facing 1 F at 1.89 Å (O–H···F 178°)", "F": "1 H at 1.89 Å (bonded to another atom) and 3 Sr at 2.47 Å"}, "shortest_distances_of_other_pairs_Å": {"Sr–Sr": 3.83}, "lowest_mixture_of_other_formulas": [{"formula": "Sr(OH)2", "space_group": "Pnma", "share_of_atoms": 0.625, "formation_energy_eV_per_atom": -1.973, "structure_is_from": "the Materials Project"}, {"formula": "SrF2", "space_group": "Fm-3m", "share_of_atoms": 0.375, "formation_energy_eV_per_atom": -4.24, "structure_is_from": "the Materials Project"}], "energy_above_that_mixture_meV_per_atom": 41}, "notes_on_the_results": {"notes": ["Through its 3 O and 3 F, Sr shares edges with 2 Sr, and corners with 8 Sr (Sr–O/F–Sr 120 to 125°).", "The formation energy is relative to fcc Sr (ferromagnetic in r²SCAN, unlike the real metal; the moments lower that metal by about 8 meV per Sr atom), O₂ molecules, H₂ molecules and F₂ molecules.", "No moments survive from a start with parallel spins.", "The band gap is direct, at Γ."]}, "run_times": {"relaxation_and_ground_state": ["r²SCAN single point, 2 runs (8 atoms): 13 s (72 k-points, spin-polarised) and 15 s (320 k-points) on 4 vCPUs (Intel Xeon).", "r²SCAN relaxation (8 atoms, 72 k-points, 5 steps): 8 s on 4 vCPUs (Intel Xeon Platinum 8488C).", "r²SCAN single point with band energies, 2 runs (8 atoms, 72 k-points): 7 s (bands at 10 k-points) and 14 s (bands at 110 k-points) on 4 vCPUs (Intel Xeon 6975P-C).", "Together these used 3.8 vCPU-minutes."]}}